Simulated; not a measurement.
{"material": "amorphous Hf₅₈La₃₄Sr₈ oxide", "family": "amorphous high-κ oxides", "design": {"base": "Hf", "second": "Sr", "second_percent": 8, "third": "La", "third_percent": 34, "fourth": null, "fourth_percent": 0, "nitrogen": 0}, "nominal_atomic_percent": {"Hf": 21.09, "La": 12.36, "O": 63.64, "Sr": 2.91}, "method": "One cell of this glass, which learned potentials quenched from the melt and DFT then relaxed. One cell's values scatter about the glass's. Springs kept the hot anions from pairing. So fast a quench leaves more disorder than a real glass has, and the composition may really crystallise or unmix. VASP then calculated the cells in r²SCAN+rVV10 at one k-point, without spin. A cell counts as relaxed if no force is over 0.15 eV/Å. A learned potential proposes how the ions follow a strain or a field, and directions in which it slides are pinned. That can leave one cell's modulus a fifth too high. The moduli are Voigt's averages, an upper bound. Neighbours are counted within 1.32 times the cation's usual distance to its three nearest anions, and their means are over the cations. The mean bond length averages each kind of bond's median. The formation energy is from the elements' crystals and molecules, whose runs had their own cutoff and k-meshes, with no correction. The electrons' responses are plain r²SCAN's. The spectrum is of independent electrons on a finer mesh, with the empty bands raised by HSE06's shift. Tauc's line is fitted where α is 30,000 to 200,000 per cm, and no gap is given where it ends well below the cells' lowest transitions. The index is at 633 nm, from ε∞ in a finite field, with that spectrum's dispersion.", "check_against_measurements": {"summary": "Against measurements on dense films and bulk glasses of oxides and oxynitrides, this method's mean error, and its root-mean-square error in a change, were: density 1% low and 5% (45 cases); Young's modulus 18% low and 21% (29 cases); index 1% high and 3% (34 cases); dielectric constant κ 3% low and 37% (76 cases); Tauc gap 13% low and 23% (31 cases, and 1 with no value). Over amorphous materials of all sorts, they were 1% high and 2% for 50 bond lengths, and 1% high and 13% for 53 coordination numbers. No formation energy or thermal conductivity was compared.", "properties": {"density": {"bar": "met", "least_change_taken_as_resolved": "12%"}, "Young's modulus": {"bar": "missed, with an error in a change of 21% (23% among films), against a bar of 11% and 64% for predicting no change", "least_change_taken_as_resolved": "26%"}, "refractive index": {"bar": "missed, with an error in a change of 4.1% among films, against a bar of 3.5% and 19% for predicting no change", "least_change_taken_as_resolved": "7%"}, "dielectric constant κ": {"bar": "missed, with an error in a change of 37% (45% among films), against a bar of 15% and 90% for predicting no change", "least_change_taken_as_resolved": "57%"}, "Tauc gap": {"bar": "missed, with an error in a change of 23%, against a bar of 9% and 39% for predicting no change", "least_change_taken_as_resolved": "26%"}, "mean bond length": {"bar": "missed, with an error in a change of 2.7% among films, against a bar of 2% and 22% for predicting no change", "least_change_taken_as_resolved": "4%"}, "mean coordination number": {"bar": "missed, with an error in a change of 13% (15% among films), against a bar of 10% and 69% for predicting no change", "least_change_taken_as_resolved": "17%"}}}, "known_limit": "In the comparison with measurements, five of nine films with much La or Zr had a calculated κ of 1.6 to 1.8 times the measured one, though two of LaLuO₃ had a third too little. So a rise in κ that comes from adding either may not be real.", "atoms_in_the_cell": {"Hf": 21, "La": 12, "O": 63, "Sr": 3}, "density_g_per_cm3": 7.956, "youngs_modulus_gpa": 111.41, "mean_coordination": 6.639, "mean_bond_length_angstrom": 2.303, "formation_energy_ev_per_atom": -3.721, "static_dielectric_constant": 22.09, "refractive_index": 2.062, "tauc_gap_ev": 5.392, "bulk_modulus_gpa": 103.601, "shear_modulus_gpa": 42.176, "electronic_dielectric_constant": 4.129, "hse06_gap_between_levels_at_gamma_ev": 5.273, "failures": [], "structure_from_the_learned_potential": {"cubic_cell_side_angstrom": 11.222, "positions_angstrom": {"Hf": [[7.746, 6.196, 3.211], [2.368, 1.373, 4.12], [2.297, 2.564, 9.319], [10.544, 0.294, 3.922], [5.548, 0.19, 2.356], [4.212, 7.626, 7.457], [1.84, 9.123, 5.187], [0.571, 5.29, 8.949], [0.138, 2.593, 6.886], [4.217, 5.166, 9.433], [10.869, 3.815, 3.289], [8.075, 0.593, 7.168], [0.211, 7.809, 3.073], [6.195, 5.567, 0.391], [7.637, 8.858, 8.362], [5.107, 10.869, 6.022], [5.533, 1.664, 10.111], [5.918, 8.828, 0.557], [2.762, 10.856, 8.271], [6.431, 5.853, 6.094], [10.9, 2.048, 10.973]], "La": [[8.038, 2.943, 1.476], [1.961, 4.568, 1.15], [9.655, 6.826, 0.384], [10.186, 6.429, 6.291], [4.922, 2.99, 6.704], [8.759, 10.683, 0.174], [2.29, 5.2, 4.987], [7.988, 3.095, 4.988], [2.355, 7.911, 11.199], [7.98, 9.519, 4.113], [8.144, 3.809, 9.133], [10.969, 9.217, 8.645]], "O": [[6.587, 1.816, 2.989], [7.215, 7.206, 1.283], [0.269, 8.294, 1.129], [0.652, 1.378, 5.387], [1.009, 0.554, 2.87], [4.713, 7.25, 0.602], [6.314, 3.255, 10.976], [11.017, 4.082, 5.382], [2.276, 4.544, 9.879], [1.764, 2.3, 0.014], [1.572, 3.953, 7.472], [2.047, 9.67, 9.835], [4.339, 9.843, 1.301], [0.026, 3.043, 9.276], [11.158, 9.54, 4.414], [1.604, 3.271, 3.175], [7.074, 4.255, 7.15], [1.391, 1.191, 8.101], [6.532, 4.83, 2.24], [9.096, 8.446, 10.057], [6.447, 1.292, 5.934], [3.266, 5.575, 3.054], [9.703, 2.166, 3.614], [3.38, 7.728, 5.644], [9.017, 0.046, 5.424], [6.222, 0.577, 0.403], [6.121, 5.677, 9.598], [8.902, 1.843, 10.827], [3.358, 2.904, 5.022], [4.454, 5.532, 7.148], [0.808, 7.171, 5.062], [6.481, 9.308, 9.977], [3.41, 7.047, 9.187], [0.55, 6.097, 10.814], [9.298, 7.547, 3.122], [4.258, 9.633, 7.521], [6.863, 10.105, 6.862], [4.249, 4.79, 0.241], [6.991, 9.826, 1.937], [2.105, 8.564, 3.168], [6.816, 1.587, 8.632], [9.197, 8.251, 7.247], [3.095, 10.778, 4.974], [8.262, 5.003, 0.011], [10.71, 3.358, 1.253], [1.45, 9.753, 7.097], [5.681, 10.335, 4.144], [8.252, 5.643, 5.238], [4.28, 3.162, 8.988], [9.349, 10.766, 2.535], [0.335, 5.757, 2.729], [0.607, 7.045, 8.066], [3.558, 0.858, 9.853], [8.812, 10.622, 8.595], [6.24, 7.532, 7.379], [8.958, 4.579, 3.065], [6.462, 7.236, 4.383], [10.983, 0.074, 10.997], [9.328, 2.268, 7.105], [4.008, 0.9, 7.149], [3.788, 1.184, 2.589], [5.818, 4.381, 4.884], [9.91, 5.132, 8.298]], "Sr": [[4.347, 7.794, 3.234], [4.676, 3.534, 2.922], [2.22, 0.002, 0.841]]}}, "structure_relaxed_by_dft": {"cubic_cell_side_angstrom": 11.175, "positions_angstrom": {"Hf": [[7.713, 6.178, 3.203], [2.346, 1.361, 4.091], [2.316, 2.542, 9.253], [10.477, 0.312, 3.9], [5.54, 0.184, 2.364], [4.146, 7.603, 7.464], [1.818, 9.091, 5.151], [0.6, 5.277, 8.859], [0.142, 2.568, 6.864], [4.203, 5.155, 9.411], [10.834, 3.833, 3.26], [8.041, 0.582, 7.172], [0.186, 7.812, 3.034], [6.188, 5.509, 0.402], [7.625, 8.781, 8.321], [5.078, 10.846, 6.023], [5.523, 1.65, 10.094], [5.928, 8.767, 0.569], [2.739, 10.798, 8.255], [6.374, 5.851, 6.083], [10.863, 2.022, 10.884]], "La": [[8.021, 2.89, 1.47], [1.946, 4.546, 1.117], [9.653, 6.71, 0.381], [10.137, 6.389, 6.197], [4.868, 2.998, 6.694], [8.735, 10.603, 0.156], [2.331, 5.201, 5.008], [7.91, 3.05, 4.945], [2.377, 7.911, 0.071], [7.938, 9.47, 4.188], [8.139, 3.777, 9.071], [10.948, 9.129, 8.639]], "O": [[6.552, 1.82, 3.04], [7.249, 7.15, 1.262], [0.213, 8.307, 1.085], [0.642, 1.348, 5.37], [0.976, 0.571, 2.832], [4.731, 7.188, 0.667], [6.276, 3.254, 10.957], [11.012, 4.084, 5.359], [2.278, 4.512, 9.819], [1.761, 2.278, 11.166], [1.634, 3.875, 7.432], [2.021, 9.618, 9.806], [4.338, 9.802, 1.265], [0.004, 3.068, 9.204], [11.086, 9.513, 4.391], [1.61, 3.269, 3.135], [6.999, 4.219, 7.106], [1.333, 1.159, 8.099], [6.505, 4.797, 2.268], [9.074, 8.306, 9.948], [6.402, 1.303, 5.942], [3.211, 5.601, 3.024], [9.655, 2.193, 3.609], [3.348, 7.699, 5.625], [8.966, 0.086, 5.397], [6.267, 0.609, 0.455], [6.118, 5.662, 9.568], [8.868, 1.819, 10.744], [3.33, 2.871, 4.991], [4.379, 5.521, 7.182], [0.815, 7.137, 4.956], [6.535, 9.309, 9.967], [3.401, 7.045, 9.223], [0.592, 6.134, 10.693], [9.256, 7.536, 3.206], [4.254, 9.604, 7.52], [6.841, 10.06, 6.834], [4.228, 4.762, 0.266], [6.946, 9.737, 1.982], [2.089, 8.589, 3.1], [6.801, 1.555, 8.618], [9.136, 8.209, 7.125], [3.074, 10.739, 4.955], [8.249, 4.922, 0.016], [10.66, 3.3, 1.234], [1.448, 9.705, 7.065], [5.64, 10.3, 4.153], [8.174, 5.547, 5.205], [4.304, 3.139, 8.992], [9.278, 10.769, 2.503], [0.27, 5.761, 2.585], [0.694, 6.961, 7.861], [3.569, 0.832, 9.822], [8.823, 10.543, 8.554], [6.171, 7.512, 7.388], [8.943, 4.595, 3.014], [6.471, 7.258, 4.408], [10.941, 0.046, 10.913], [9.282, 2.263, 7.08], [3.935, 0.914, 7.129], [3.771, 1.161, 2.568], [5.629, 4.472, 4.88], [9.864, 5.174, 8.256]], "Sr": [[4.335, 7.791, 3.244], [4.622, 3.533, 2.899], [2.201, 11.168, 0.847]]}}, "run_times": ["melt and quench on the learned potential PET-MAD-S 1.6 (with VASP's single points, to correct its pressure), 6 runs (96 to 102 atoms): 5,899 to 9,606 s each on 4 vCPUs (AMD EPYC).", "r²SCAN+rVV10 relaxation in VASP, 6 runs (96 to 102 atoms): 541 to 3,178 s each on 16 vCPUs (AMD EPYC, Intel Xeon).", "r²SCAN response to a field in VASP, 4 runs (96 to 99 atoms): 2,019 to 4,123 s each on 16 vCPUs (AMD EPYC, Intel Xeon).", "r²SCAN+rVV10 force constants in VASP, 4 runs (96 to 99 atoms): 944 to 1,715 s each on 16 vCPUs (AMD EPYC).", "r²SCAN+rVV10 elastic constants in VASP, 6 runs (96 to 102 atoms): 1,347 to 3,643 s each on 16 vCPUs (AMD EPYC, Intel Xeon).", "HSE06 levels in VASP, 4 runs (96 to 99 atoms): 320 to 546 s each on 16 vCPUs (AMD EPYC, Intel Xeon).", "r²SCAN optical spectrum in VASP, 4 runs (96 to 99 atoms): 879 to 1,398 s each on 16 vCPUs (AMD EPYC)."]}